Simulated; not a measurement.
{"formula": "SO3", "space_group": "P2_1/c", "property": "relaxed structure and formation energy", "method": {"name": "r²SCAN+rVV10", "program": "dft", "known_error": "On crystals of molecules or chains in our tests, it missed measured formation enthalpies by 0.07 eV per atom and volumes by 3% on average. Its competing phases and elements may have used one too. Put on one zero, their energies agreed within 0.13 meV per atom in nine of ten, but about one magnetic run in fifty ended in another state."}, "notes": ["A learned potential took the relaxation's first steps, and DFT finished it. No distortion of lower symmetry was looked for, except any that an order of spins or orbitals brings, so the crystal may be unstable against one.", "The hull is built from a list of measured and predicted phases of these elements, in the same method. Most of those were relaxed by a learned potential and then loosely by DFT, which in a few left the potential's cell as it was.", "A label such as O1 counts that element's sites, in the structure's order.", "The gap in r²SCAN+rVV10 is typically 20 to 30% too narrow, by our tests."], "values": {"formation_energy_eV_per_atom": -1.164, "energy_above_hull_meV_per_atom": 0, "cohesive_energy_eV_per_atom": 4.07, "band_gap_eV": 6.12, "gap_is_direct": false, "least_direct_gap_eV": 6.21, "density_g_per_cm3": 2.62, "volume_Å3_per_atom": 12.7, "magnetic_order": "none", "dimensions_of_bonding": 1, "is_polar": false, "nearest_neighbours_Å": {"S–O": 1.41}, "neighbours": {"S": "4 O (2 at 1.41 and 2 at 1.63 Å, the nearest two 126° apart)", "O1": "2 S at 1.63 Å (124° apart)", "O2": "1 S at 1.41 Å", "O3": "1 S at 1.41 Å"}, "lowest_mixture_of_other_formulas": [{"formula": "S2O5", "space_group": "P2_1/c", "share_of_atoms": 0.875, "formation_energy_eV_per_atom": -1.086, "structure_is_by_analogy": true}, {"formula": "O2", "space_group": "C2/m", "share_of_atoms": 0.125, "formation_energy_eV_per_atom": -0.068, "structure_is_from": "the Materials Project"}], "energy_above_that_mixture_meV_per_atom": -205}, "measured": ["Measured at an unlisted temperature: a = 6.200 Å, b = 4.060 Å, c = 9.310 Å and β = 109.83° (Westrik, Acta Crystallographica, 1954; COD 9010982). The relaxed volume is 7.8% smaller. In the measured cell, the relaxed fractional coordinates put every atom within 0.12 Å of its measured place.", "Measured on SO3 (phase not stated): cohesive energy 1480.8 kJ/mol (enthalpy of atomisation at 298 K).", "Measured: density 2.42 g/cm³ (asbestos-like form).", "Measured: formation enthalpy -454.51 kJ/mol (beta).", "Measured: formation enthalpy -454.5 kJ/mol (β, 298 K).", "Measured: volume 13.78 Å³/atom (diffraction)."], "structure": {"cell": {"a": 6.062, "b": 4.03, "c": 8.849, "beta": 109.94}, "sites": [["S", "4e", 0.1807, 0.0239, 0.295], ["O", "4e", 0.0029, 0.2269, 0.6645], ["O", "4e", 0.2868, 0.196, 0.4403], ["O", "4e", 0.2977, 0.6473, 0.7059]], "relaxed_in": "r²SCAN+rVV10", "before_relaxation": {"source": "a measured one from the Crystallography Open Database", "space_group": "P2_1/c", "cell": {"a": 6.2, "b": 4.06, "c": 9.31, "beta": 109.83}, "sites": [["S", "4e", 0.171, 0.025, 0.294], ["O", "4e", 0.001, 0.225, 0.669], ["O", "4e", 0.27, 0.2, 0.431], ["O", "4e", 0.281, 0.65, 0.707]]}}, "notes_on_the_results": {"notes": ["Its volume ends 8% smaller than in the measured structure from which it began. The calculation leaves out thermal and zero-point expansion.", "Through its 4 O, S shares corners with 2 S (S–O–S 124°).", "The strongest bonds, judged by their lengths, form chains, and the shortest contact between those is O–O at 2.90 Å.", "The formation energy is relative to orthorhombic S₈ and O₂ molecules.", "Another structure of this formula, one built by analogy with a form of SeO₃, in space group P-42_1c, made of separate S₄O₁₂ molecules, lies 4 meV per atom above the crystal, which counts as a tie, and its volume is about 3% larger.", "The relaxed crystal is itself among the listed phases, one from the Materials Project, and the Materials Project or the COD lists a sample in its space group.", "No moments survive from a start with parallel spins.", "The band gap is indirect, from the zone-boundary point k = (0.5, 0, 0) to Γ. The least direct gap lies at Γ. Here k is in the reciprocal axes of the conventional cell."]}, "run_times": {"relaxation_and_ground_state": ["r²SCAN+rVV10 single point (16 atoms, 50 k-points, spin-polarised): 10 s on 4 vCPUs (AMD EPYC).", "r²SCAN+rVV10 relaxation, 2 runs (16 atoms): 6 s (200 k-points, 2 steps) and 7 s (50 k-points, 11 steps) on 16 vCPUs (AMD EPYC).", "r²SCAN+rVV10 single point with band energies (16 atoms, 50 k-points, bands at 112 k-points): 10 s on 16 vCPUs (AMD EPYC).", "r²SCAN+rVV10 single point with band energies (16 atoms, 50 k-points, bands at 21 k-points): 10 s on 4 vCPUs (AMD EPYC).", "Together these used 7.5 vCPU-minutes."]}}